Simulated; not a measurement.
{"formula": "UCoGa5", "space_group": "P4/mmm", "property": "surface energy and work function", "of": {"face": "(1 1 2)", "termination": "2 Ga, with UCoGa at 0.27 Å beneath it as cut"}, "method": {"name": "r²SCAN on a slab", "program": "dft", "known_error": "In our r²SCAN tests on four faces of Fe and Ni, work functions were 0.25 to 1.0 eV too low, and Fe's mean surface energy matched measurement; other magnets' are untested."}, "notes": ["The slab was started in the crystal's magnetic order, and no other was tried at the face.", "Its f electrons can settle in other orbitals than the crystal's, which isn't checked directly. In our tests that moved a metal's surface energy by about 0.1 J/m², and made an oxide's far too high.", "The surface stress is rough: in our test on one face of a metal, it went from 0.8 to 1.9 N/m with the mesh and the thickness.", "The moments are sizes, for each element's outermost atoms, however deep those lie. Each is within a sphere whose radius is about 0.4 of its atom's shortest bond, so a change in that bond at the face changes the value by that alone.", "The cut breaks 18.6 Ga–Ga (2.56 to 2.98 Å), 11.2 U–Ga (2.98 Å) and 7.4 Co–Ga (2.46 Å) bonds per nm², for the two new faces together.", "The slab is bare and stoichiometric. A learned potential (PET-OMat) chose its cut and starting positions, from which r²SCAN relaxed it. A reconstruction may have been missed, and no other thickness was tried.", "The values leave out spin–orbit coupling.", "The remaining notes are on the crystal's structure and ground state.", "A partly filled 5f shell has several states in r²SCAN, and a calculation can end in one that is up to 0.1 eV per atom above the lowest, with another gap and another ranking of the magnetic orders. In our tests, r²SCAN's volumes for metals with moments on uranium ran from 4% too small to 7% too large.", "DFT can miss strong correlation in the 5f bands of uranium, so the real states at the Fermi level may be quite different.", "r²SCAN can give a metal moments that are too large, or that the real one lacks, and can choose the wrong order."], "caution": "Some of these results are doubtful; see the notes after them.", "structure": {"cell": {"a": 4.211, "c": 6.772}, "sites": [["U", "1a", 0, 0, 0], ["Co", "1b", 0, 0, 0.5], ["Ga", "1c", 0.5, 0.5, 0], ["Ga", "4i", 0, 0.5, 0.3108]], "relaxed_in": "r²SCAN", "starting_structure": "a measured one from the Crystallography Open Database", "slab": {"atoms": 42, "thickness_A": 13.4, "surface_cell": {"a": 5.95, "b": 9.02, "gamma": 90.0}}}, "values": {"surface_energy_J_per_m2": 1.42, "work_function_eV": 4.03, "tensile_surface_stress_averaged_over_directions_N_per_m": 1.2, "outer_atoms_move_out_from_slab_middle_A": {"Ga": 0.02}, "moment_within_spheres_of_topmost_atoms_μB": {"Co": 1.08, "U": 2.43}, "their_moment_within_spheres_in_the_crystal_μB": {"Co": 0.72, "U": 2.16}}, "ground_state": {"method": "r²SCAN", "program": "dft", "energy_above_hull_meV_per_atom": 0, "magnetic_order": "antiferromagnetic"}, "notes_on_the_results": {"notes": ["Those differ slightly, which adds to the error of any difference between the runs, and can by itself fail a check.", "The remaining notes are on the crystal's structure and ground state.", "The ground state's moments on uranium are the spins alone, without the orbital moments that spin–orbit coupling brings. The real moments on uranium, and their order, may be quite different, and in many such metals they vanish."]}, "run_times": {"this_property": ["The learned potential PET-OMat, first guess at the structure, which DFT may not use (14 atoms): 6 s on 4 vCPUs (AMD EPYC).", "The learned potential PET-OMat, screening and relaxations of candidate slabs, 3 runs (at most 96 atoms): from 39 s (1 face) to 2.7 min (13 faces) on 16 vCPUs, summing to 4.2 min.", "r²SCAN relaxation in a fixed cell (42 atoms, 28 k-points, spin-polarised, cell with vacuum, 8 steps): 4.4 min on one H100 GPU.", "r²SCAN relaxation in a fixed cell (28 atoms, 49 k-points, spin-polarised, cell with vacuum, 6 steps): 4.6 min on 16 vCPUs (AMD EPYC).", "r²SCAN single point, 2 runs (spin-polarised, cell with vacuum): 3.8 min (28 atoms, 100 k-points) and 20 min (42 atoms, 60 k-points) on 16 vCPUs (AMD EPYC).", "r²SCAN single point, 3 runs (14 atoms, spin-polarised): from 79 s (10×10×10 k-mesh) to 4.5 min (900 k-points) on 4 vCPUs (Intel Xeon), summing to 8.8 min.", "r²SCAN single point, 2 runs (spin-polarised, cell with vacuum): 43 s (28 atoms, 100 k-points) and 3.2 min (42 atoms, 56 k-points) on 16 vCPUs.", "r²SCAN relaxation in a fixed cell, 2 runs (spin-polarised, cell with vacuum): 54 s (42 atoms, 30 k-points, 4 steps) and 97 s (28 atoms, 49 k-points, 5 steps) on 16 vCPUs.", "Together these used 11 vCPU-hours and 4.4 min of an H100.", "These runs were for 4 cuts of its faces together."]}}